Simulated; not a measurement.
{"material": "amorphous SiO₂/largely crystalline HfO₂ with an oxide layer of Cs", "family": "dipole layers between amorphous silica and largely crystalline hafnia", "design": {"dopant": "Cs", "codopant": null, "share": 50}, "added_cations_1e14_per_cm2": {"Cs": 7.26}, "method": "Learned potentials made this structure. NEP89 quenched the two films, and PET-MAD relaxed them, and then, with every mass set to 25 u, melted the middle of the stack at 5000 K, held it at 3200 K for 4.5 ps, cooled it to 1400 K in 9 ps and then to 100 K, and relaxed it. r²SCAN at 500 eV (PAW, Γ point, dipole correction) then relaxed it for up to 12 steps, towards 0.12 eV/Å. Atoms tagged 0 stayed where the potentials put them, and those tagged 2 moved as one body. The undoped stacks' and crystalline oxides' values were calculated beforehand in the DFT code, with the same PAW files. A threshold shift is the vacuum step of a blank, which is the same stack with a layer of HfO₂, less this stack's.", "check_against_measurements": "This method missed its check: for six elements, differences between mean shifts were 0.32 V off, where 0.25 was allowed and predicting no change gives 0.44. That supports a large change's direction, and not its size. The other quantities are unchecked. No measured shift was compared for Cs.", "limits": "There is no silicon channel, gate metal or fixed charge, and the layer was put at the interface by hand. The potentials have no explicit long-range electrostatics. PET-MAD's energies favour large dipoles more than r²SCAN's do, so it probably exaggerates differences between layers. The slab's free faces can set its gap. The melt's height is fixed by an assumed volume for each oxide, which the added thickness mostly repeats.", "note": "This is one small glass. Its step scatters from glass to glass by 0.6 to 1.2 V, depending on the layer, so only the mean of many is a prediction. A state's shares are as the DFT code divides it among the atoms, and another division would give other shares.", "zero_of_the_shifts": "The blank only adds HfO₂ to HfO₂, which should shift nothing, yet its vacuum step lies 0.26 ± 0.05 V from that of the stack with no layer, for an unknown cause. So the zero of these shifts is unsure by about that much, and those from the blank were mostly more negative than the measured ones.", "threshold_shift_of_all_cells_V": {"mean": -2.41, "standard_error": 0.131, "cells": 118, "mean_from_the_stack_with_no_layer": -2.133}, "r2SCAN": {"vacuum_step_hafnia_less_silica_eV": 2.288, "slab_gap_eV": 1.088, "highest_filled_state_shares": {"Si": 0.0, "O": 0.93, "Hf": 0.06, "Cs": 0.02}, "lowest_empty_state_shares": {"Si": 0.25, "O": 0.72, "Hf": 0.0, "Cs": 0.04}, "threshold_shift_V": -4.43, "largest_force_left_eV_per_angstrom": 0.967, "dopants": {"Cs": {"effective_coordination_number": 4.91, "oxygen_bond_angstrom": 2.99, "share_of_its_oxygens_on_Si": 0.61, "share_of_its_oxygens_on_Hf": 0.53}}, "Si_O_Si_bridges": 44, "oxygens_on_one_Si": 8, "O_O_bonds": 0}, "structure_from_the_learned_potentials": {"cell_angstrom": [10.5, 10.5, 31.0], "elements": "Si Si O O O Si O Si Si O O Si O O Si O O O O O O Si O O Si Si Si Si O O O Si O O O O Si O Si O O O O O Si O O O Si O O Si O Si O O Si O O O Si O Si O O O O O Si O Si O Hf O Hf O O O O O O O O O Hf Hf Hf Hf O O O O O O O Hf Hf Hf O O O O O Hf Hf O O O O Hf O Hf O O O Hf O Hf Hf O Hf O O Hf O O O O Hf Hf Hf O Hf O O O O O Hf O Hf O O O O Cs Cs Cs Cs O Cs Cs Cs O Cs O", "tags": "110100111011100001001011010000100110001000000011011111000101111100111011111111111121212121222112112221222221222212122122121212212121112121111222111111111111", "positions_angstrom": [[5.616, 4.211, 15.24], [5.671, 7.487, 9.731], [6.332, 1.3, 5.44], [5.583, 2.926, 16.127], [5.314, 8.679, 8.647], [4.929, 1.329, 6.294], [6.585, 3.966, 11.51], [7.1, 3.132, 10.217], [0.116, 2.722, 13.145], [9.841, 3.925, 7.167], [0.158, 7.253, 16.798], [8.191, 1.314, 12.156], [9.452, 3.871, 13.315], [1.359, 10.039, 5.686], [8.41, 9.022, 7.634], [3.289, 8.158, 5.867], [5.456, 6.79, 6.663], [8.164, 2.035, 10.698], [3.045, 9.826, 7.879], [9.927, 9.384, 7.205], [4.412, 6.58, 10.26], [8.284, 3.799, 7.628], [4.831, 1.965, 11.974], [0.929, 3.237, 11.728], [10.483, 0.13, 6.332], [9.026, 7.953, 13.418], [7.74, 1.018, 6.214], [6.879, 6.454, 7.358], [4.402, 2.863, 6.374], [0.426, 1.409, 7.202], [9.727, 1.355, 12.647], [3.821, 6.833, 6.646], [3.861, 0.31, 5.603], [9.681, 5.09, 15.628], [5.058, 3.872, 13.674], [8.003, 7.577, 7.029], [0.567, 2.962, 7.593], [3.082, 6.84, 8.124], [1.682, 3.416, 10.341], [7.867, 2.301, 7.201], [8.279, 9.181, 9.226], [9.19, 0.723, 5.46], [6.716, 6.516, 8.977], [3.444, 5.372, 6.019], [4.472, 10.071, 8.653], [1.948, 3.514, 7.019], [7.129, 2.005, 13.158], [4.254, 0.223, 10.116], [2.856, 9.693, 6.249], [8.764, 6.329, 13.395], [5.718, 2.508, 9.601], [3.369, 5.741, 9.304], [6.487, 8.164, 10.941], [5.901, 2.988, 12.694], [8.104, 3.951, 9.22], [0.556, 2.949, 9.211], [3.469, 4.04, 6.969], [10.372, 8.375, 14.192], [7.447, 10.14, 6.996], [7.93, 8.672, 14.352], [9.548, 6.056, 16.976], [2.996, 2.481, 10.13], [8.734, 4.953, 14.339], [7.218, 4.625, 14.717], [3.98, 4.497, 8.474], [5.157, 0.792, 7.827], [2.144, 5.024, 10.129], [7.63, 10.361, 11.683], [4.468, 1.836, 10.432], [7.414, 4.981, 6.933], [7.879, 9.027, 10.854], [9.035, 8.292, 11.738], [7.746, 8.998, 20.968], [8.284, 1.969, 19.408], [7.51, 2.006, 21.298], [5.424, 5.537, 21.2], [9.454, 8.361, 21.924], [9.573, 5.05, 18.22], [8.228, 7.019, 16.739], [9.565, 10.342, 16.817], [4.262, 1.712, 20.153], [9.446, 2.669, 21.864], [2.449, 9.62, 25.552], [6.065, 8.007, 22.015], [2.447, 2.936, 24.026], [0.914, 5.9, 21.508], [5.946, 8.184, 24.032], [9.287, 8.595, 16.043], [4.197, 6.781, 23.546], [4.219, 8.971, 20.376], [9.448, 9.616, 25.556], [7.697, 9.303, 23.739], [2.446, 1.56, 25.498], [0.795, 9.685, 19.042], [0.31, 2.1, 19.283], [4.199, 0.27, 25.123], [0.866, 1.908, 21.262], [9.492, 3.843, 19.845], [2.447, 6.81, 25.501], [0.697, 9.303, 23.736], [0.7, 6.782, 23.545], [0.771, 7.223, 20.144], [0.697, 4.053, 23.733], [5.947, 2.936, 24.026], [7.698, 0.269, 25.124], [2.445, 4.368, 25.553], [7.696, 6.783, 23.545], [2.539, 2.84, 21.977], [4.196, 1.532, 23.542], [7.698, 5.52, 25.125], [0.7, 1.531, 23.54], [9.448, 2.935, 24.026], [7.589, 7.172, 20.15], [5.949, 4.364, 25.555], [3.901, 4.301, 19.12], [4.197, 5.52, 25.127], [7.699, 1.531, 23.542], [4.219, 0.253, 21.336], [0.698, 5.519, 25.124], [9.448, 6.806, 25.499], [9.684, 0.38, 18.855], [4.198, 4.054, 23.738], [2.926, 5.562, 21.384], [9.448, 8.185, 24.03], [7.558, 4.061, 20.519], [4.2, 9.306, 23.735], [9.447, 1.555, 25.495], [0.85, 4.083, 20.594], [2.448, 8.186, 24.029], [4.106, 3.826, 20.909], [0.698, 0.27, 25.122], [5.846, 2.892, 21.97], [4.211, 7.2, 21.467], [9.904, 0.22, 20.995], [5.947, 9.614, 25.56], [2.118, 0.217, 21.381], [9.448, 4.366, 25.553], [2.353, 8.042, 22.012], [7.443, 5.852, 21.523], [9.423, 5.409, 21.43], [0.779, 9.122, 20.943], [5.948, 1.554, 25.493], [7.698, 4.054, 23.736], [5.945, 6.805, 25.501], [6.49, 0.201, 21.286], [5.927, 0.781, 17.828], [6.293, 5.316, 18.155], [0.923, 10.273, 10.424], [9.744, 5.711, 10.737], [1.102, 2.391, 14.279], [2.728, 7.226, 18.074], [1.75, 0.027, 15.474], [2.32, 3.518, 17.034], [4.823, 5.506, 15.689], [5.358, 7.27, 13.761], [8.134, 9.641, 19.174]]}, "structure_after_r2SCAN": {"cell_angstrom": [10.5, 10.5, 31.0], "elements": "Si Si O O O Si O Si Si O O Si O O Si O O O O O O Si O O Si Si Si Si O O O Si O O O O Si O Si O O O O O Si O O O Si O O Si O Si O O Si O O O Si O Si O O O O O Si O Si O Hf O Hf O O O O O O O O O Hf Hf Hf Hf O O O O O O O Hf Hf Hf O O O O O Hf Hf O O O O Hf O Hf O O O Hf O Hf Hf O Hf O O Hf O O O O Hf Hf Hf O Hf O O O O O Hf O Hf O O O O Cs Cs Cs Cs O Cs Cs Cs O Cs O", "tags": "110100111011100001001011010000100110001000000011011111000101111100111011111111111121212121222112112221222221222212122122121212212121112121111222111111111111", "positions_angstrom": [[5.994, 4.486, 15.278], [5.713, 7.507, 9.772], [6.332, 1.3, 5.44], [5.962, 3.22, 16.202], [5.314, 8.679, 8.647], [4.929, 1.329, 6.294], [6.666, 3.974, 11.516], [7.139, 3.119, 10.233], [0.258, 2.745, 13.192], [9.841, 3.925, 7.167], [1.043, 7.418, 16.586], [8.262, 1.31, 12.172], [9.755, 4.0, 13.454], [1.359, 10.039, 5.686], [8.41, 9.022, 7.634], [3.289, 8.158, 5.867], [5.456, 6.79, 6.663], [8.196, 2.015, 10.699], [3.045, 9.826, 7.879], [9.927, 9.384, 7.205], [4.432, 6.598, 10.25], [8.284, 3.799, 7.628], [4.838, 2.084, 12.0], [0.996, 3.226, 11.725], [10.483, 0.13, 6.332], [9.551, 8.134, 13.379], [7.74, 1.018, 6.214], [6.879, 6.454, 7.358], [4.402, 2.863, 6.374], [0.426, 1.409, 7.202], [9.768, 1.461, 12.696], [3.821, 6.833, 6.646], [3.861, 0.31, 5.603], [10.092, 5.325, 15.689], [5.317, 3.979, 13.786], [8.003, 7.577, 7.029], [0.567, 2.962, 7.593], [3.082, 6.84, 8.124], [1.698, 3.402, 10.325], [7.867, 2.301, 7.201], [8.279, 9.181, 9.226], [9.19, 0.723, 5.46], [6.716, 6.516, 8.977], [3.444, 5.372, 6.019], [4.472, 10.071, 8.653], [1.948, 3.514, 7.019], [7.162, 1.989, 13.151], [4.327, 0.254, 10.124], [2.856, 9.693, 6.249], [9.198, 6.525, 13.478], [5.75, 2.525, 9.608], [3.38, 5.752, 9.316], [6.576, 8.162, 10.964], [5.991, 3.052, 12.739], [8.104, 3.951, 9.22], [0.556, 2.949, 9.211], [3.469, 4.04, 6.969], [11.04, 8.505, 13.878], [7.447, 10.14, 6.996], [8.664, 9.019, 14.382], [10.308, 6.387, 16.962], [3.029, 2.488, 10.111], [9.114, 5.168, 14.433], [7.582, 4.861, 14.736], [3.98, 4.497, 8.474], [5.157, 0.792, 7.827], [2.148, 5.02, 10.104], [7.709, 10.348, 11.723], [4.501, 1.875, 10.445], [7.414, 4.981, 6.933], [7.992, 9.023, 10.877], [9.223, 8.338, 11.683], [8.677, 9.339, 21.06], [9.267, 2.318, 19.471], [8.474, 2.384, 21.385], [6.395, 5.918, 21.216], [10.421, 8.743, 21.977], [10.44, 5.433, 18.236], [9.098, 7.507, 16.798], [10.628, 10.538, 16.862], [5.22, 2.035, 20.19], [10.432, 3.052, 21.877], [3.437, 10.012, 25.605], [7.03, 8.402, 22.062], [3.435, 3.328, 24.08], [1.878, 6.208, 21.616], [6.935, 8.577, 24.085], [10.279, 8.908, 15.94], [5.185, 7.173, 23.599], [5.204, 9.359, 20.413], [10.437, 10.008, 25.61], [8.685, 9.695, 23.793], [3.435, 1.952, 25.552], [1.74, 9.983, 19.155], [1.309, 2.406, 19.286], [5.187, 0.662, 25.177], [1.858, 2.293, 21.32], [10.445, 4.191, 19.897], [3.436, 7.202, 25.555], [1.686, 9.695, 23.79], [1.688, 7.174, 23.598], [1.74, 7.556, 20.269], [1.685, 4.445, 23.787], [6.936, 3.329, 24.08], [8.687, 0.661, 25.178], [3.433, 4.76, 25.606], [8.684, 7.175, 23.599], [3.519, 3.236, 22.02], [5.184, 1.924, 23.596], [8.686, 5.912, 25.178], [1.688, 1.923, 23.594], [10.436, 3.328, 24.079], [8.565, 7.51, 20.246], [6.937, 4.756, 25.609], [4.858, 4.6, 19.179], [5.185, 5.912, 25.18], [8.687, 1.924, 23.595], [5.185, 0.629, 21.424], [1.686, 5.911, 25.177], [10.436, 7.199, 25.552], [10.591, 0.69, 19.0], [5.186, 4.446, 23.792], [3.906, 5.941, 21.412], [10.436, 8.578, 24.084], [8.512, 4.43, 20.527], [5.189, 9.698, 23.788], [10.436, 1.948, 25.548], [1.823, 4.451, 20.568], [3.437, 8.578, 24.082], [5.084, 4.208, 21.003], [1.687, 0.662, 25.176], [6.813, 3.284, 22.014], [5.192, 7.582, 21.53], [10.873, 0.59, 21.056], [6.935, 10.006, 25.614], [3.082, 0.601, 21.421], [10.436, 4.758, 25.607], [3.359, 8.447, 22.06], [8.426, 6.186, 21.618], [10.392, 5.733, 21.488], [1.743, 9.462, 21.089], [6.937, 1.946, 25.547], [8.686, 4.446, 23.79], [6.933, 7.197, 25.555], [7.459, 0.594, 21.343], [6.946, 1.291, 17.998], [7.184, 5.705, 18.202], [2.174, 10.544, 12.61], [9.738, 5.641, 10.864], [1.359, 2.245, 14.143], [3.58, 7.762, 18.286], [3.222, 1.026, 17.389], [2.929, 4.506, 17.216], [5.278, 5.842, 15.687], [6.007, 8.302, 14.958], [9.021, 10.003, 19.252]]}, "run_times": ["melt and quench of 2 cells with the learned potential PET-MAD, 64 runs (156 atoms): 2,062 to 5,764 s each on 4 vCPUs (AMD EPYC, Intel Xeon).", "r²SCAN relaxation, 125 runs (156 atoms): 145 to 1,074 s each on 16 vCPUs (AMD EPYC, Intel Xeon).", "HSE06 single point, 4 runs (156 atoms): 440 to 993 s each on 16 vCPUs (AMD EPYC, Intel Xeon)."]}